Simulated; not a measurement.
{"material": "amorphous SiO₂/largely crystalline HfO₂ with an oxide layer of 75% Ac and 25% Sr", "family": "dipole layers between amorphous silica and largely crystalline hafnia", "design": {"dopant": "Ac", "codopant": "Sr", "share": 25}, "added_cations_1e14_per_cm2": {"Ac": 5.44, "Sr": 1.81}, "method": "Learned potentials made this structure. NEP89 quenched the two films, and PET-MAD relaxed them, and then, with every mass set to 25 u, melted the middle of the stack at 5000 K, held it at 3200 K for 4.5 ps, cooled it to 1400 K in 9 ps and then to 100 K, and relaxed it. r²SCAN at 500 eV (PAW, Γ point, dipole correction) then relaxed it for up to 12 steps, towards 0.12 eV/Å. Atoms tagged 0 stayed where the potentials put them, and those tagged 2 moved as one body. The undoped stacks' and crystalline oxides' values were calculated beforehand in the DFT code, with the same PAW files. A threshold shift is the vacuum step of a blank, which is the same stack with a layer of HfO₂, less this stack's.", "check_against_measurements": "This method missed its check: for six elements, differences between mean shifts were 0.32 V off, where 0.25 was allowed and predicting no change gives 0.44. That supports a large change's direction, and not its size. The other quantities are unchecked. No measured shift was compared for Ac. Measured with Sr alone, in other stacks: the most negative of five caps of unknown dose (Kirsch et al., Applied Physics Letters, 2008), whose shifts were 0.25 to 0.6 V in size (Sivasubramani et al., VLSI Symposium 2007).", "limits": "There is no silicon channel, gate metal or fixed charge, and the layer was put at the interface by hand. The potentials have no explicit long-range electrostatics. PET-MAD's energies favour large dipoles more than r²SCAN's do, so it probably exaggerates differences between layers. The slab's free faces can set its gap. The melt's height is fixed by an assumed volume for each oxide, which the added thickness mostly repeats.", "note": "This is one small glass. Its step scatters from glass to glass by 0.6 to 1.2 V, depending on the layer, so only the mean of many is a prediction. A state's shares are as the DFT code divides it among the atoms, and another division would give other shares.", "zero_of_the_shifts": "The blank only adds HfO₂ to HfO₂, which should shift nothing, yet its vacuum step lies 0.26 ± 0.05 V from that of the stack with no layer, for an unknown cause. So the zero of these shifts is unsure by about that much, and those from the blank were mostly more negative than the measured ones.", "threshold_shift_of_all_cells_V": {"mean": -0.721, "standard_error": 0.079, "cells": 128, "mean_from_the_stack_with_no_layer": -0.456}, "r2SCAN": {"vacuum_step_hafnia_less_silica_eV": -2.046, "slab_gap_eV": 3.429, "highest_filled_state_shares": {"O": 0.92, "Si": 0.03, "Hf": 0.0, "Ac": 0.06, "Sr": 0.0}, "lowest_empty_state_shares": {"O": 0.4, "Si": 0.0, "Hf": 0.6, "Ac": 0.0, "Sr": 0.01}, "threshold_shift_V": 0.184, "largest_force_left_eV_per_angstrom": 0.459, "dopants": {"Ac": {"effective_coordination_number": 5.49, "oxygen_bond_angstrom": 2.509, "share_of_its_oxygens_on_Si": 0.56, "share_of_its_oxygens_on_Hf": 0.52}, "Sr": {"effective_coordination_number": 4.95, "oxygen_bond_angstrom": 2.544, "share_of_its_oxygens_on_Si": 0.36, "share_of_its_oxygens_on_Hf": 0.73}}, "Si_O_Si_bridges": 39, "oxygens_on_one_Si": 18, "O_O_bonds": 0}, "structure_from_the_learned_potentials": {"cell_angstrom": [10.5, 10.5, 30.0], "elements": "O O O O Si O Si O O O O O Si O O Si Si Si O Si Si O O O Si O Si O O Si O O O Si O O O O O Si Si O O Si O O O O O Si Si O O O O O O Si Si O Si O O O Si Si O O Si O O Si O Hf Hf O O O O O O O O O O O O Hf O O Hf Hf O O O Hf Hf O O Hf O Hf Hf O Hf Hf Hf Hf O O Hf O Hf O O O O O O O O O O Hf O O O O Hf Hf Hf Hf O O O O Hf O Hf O O Hf O O Ac Ac Ac Sr Ac O O O O Sr O O O Ac O Ac O O O", "tags": "0100111100100001010001101111000100100000111011001000101111110001101011012121122222111221122212221112111211211122221211112111212221121222222121111111111111111111111", "positions_angstrom": [[7.958, 3.794, 7.775], [6.331, 8.983, 10.233], [5.118, 6.359, 5.475], [9.864, 5.05, 6.224], [3.032, 9.343, 9.793], [0.681, 3.224, 9.933], [3.638, 5.69, 17.455], [7.338, 9.633, 12.562], [9.252, 0.925, 7.926], [0.346, 1.408, 5.794], [2.056, 3.986, 11.985], [6.62, 9.999, 7.789], [1.799, 3.466, 8.738], [5.679, 4.941, 7.564], [5.818, 0.955, 5.616], [10.005, 4.659, 16.981], [1.825, 1.175, 6.471], [3.599, 7.154, 12.049], [1.164, 7.209, 6.682], [4.845, 2.131, 6.167], [5.746, 4.946, 5.931], [6.302, 3.517, 9.858], [5.967, 1.112, 11.434], [1.703, 10.051, 6.477], [5.142, 3.156, 16.463], [3.518, 8.106, 10.706], [6.934, 10.267, 11.164], [4.447, 3.071, 11.71], [5.318, 7.782, 7.805], [0.31, 5.913, 7.256], [3.46, 8.271, 6.13], [3.97, 5.652, 11.303], [8.858, 8.914, 8.956], [5.643, 9.071, 8.738], [0.366, 9.814, 12.475], [2.117, 8.838, 8.555], [7.311, 4.863, 5.466], [4.976, 3.59, 5.415], [1.847, 2.175, 7.759], [2.095, 8.552, 6.957], [9.605, 7.56, 9.548], [7.86, 6.457, 13.511], [8.058, 0.506, 10.269], [9.296, 1.217, 6.297], [4.807, 5.968, 18.663], [3.181, 3.798, 9.526], [4.357, 10.012, 9.056], [9.771, 6.56, 8.281], [8.616, 6.884, 10.641], [6.4, 3.652, 8.248], [5.002, 7.804, 6.205], [8.697, 2.614, 5.721], [0.42, 7.824, 10.415], [8.28, 0.032, 5.748], [0.085, 0.208, 9.917], [6.922, 3.608, 12.281], [9.998, 4.187, 12.332], [9.164, 10.481, 9.211], [6.007, 2.755, 11.294], [2.244, 7.09, 12.866], [6.719, 10.214, 6.152], [3.318, 1.574, 5.893], [5.481, 2.404, 7.677], [0.662, 1.733, 12.052], [0.881, 0.276, 11.286], [8.514, 4.124, 6.279], [2.418, 10.475, 10.812], [6.064, 8.851, 5.527], [3.389, 4.155, 11.108], [4.998, 7.444, 12.796], [1.253, 4.799, 7.988], [0.607, 3.329, 11.571], [6.251, 2.372, 22.762], [6.074, 7.853, 19.106], [7.716, 2.37, 24.154], [1.838, 0.946, 14.674], [10.307, 4.159, 20.874], [0.998, 5.873, 22.765], [0.999, 9.377, 22.761], [1.001, 2.376, 22.771], [8.974, 9.386, 22.564], [3.762, 7.626, 24.52], [7.33, 6.261, 19.478], [4.939, 7.559, 20.863], [8.258, 1.414, 18.832], [6.568, 4.118, 24.584], [3.726, 9.387, 22.565], [0.03, 0.316, 14.287], [4.722, 0.768, 20.801], [3.761, 4.124, 24.531], [5.138, 7.621, 23.055], [7.721, 5.87, 24.153], [9.992, 5.317, 18.562], [1.324, 7.625, 24.573], [8.977, 2.374, 22.572], [5.132, 0.623, 23.054], [3.167, 2.085, 20.627], [8.833, 3.546, 16.772], [3.378, 6.923, 16.47], [10.382, 0.626, 23.056], [2.185, 0.411, 20.264], [6.245, 4.47, 19.395], [3.373, 9.348, 20.495], [6.574, 7.621, 24.58], [3.426, 5.982, 20.504], [4.147, 8.754, 16.638], [7.721, 9.374, 24.15], [1.226, 4.074, 19.172], [0.954, 3.925, 17.026], [7.194, 9.274, 19.838], [2.471, 5.873, 24.15], [6.248, 9.372, 22.765], [2.469, 2.374, 24.159], [9.008, 4.125, 24.527], [2.387, 4.241, 20.828], [1.317, 0.623, 24.583], [9.95, 0.544, 20.96], [7.866, 3.894, 20.315], [9.716, 8.912, 18.504], [2.969, 2.818, 18.824], [9.008, 0.622, 24.529], [0.29, 2.331, 19.046], [4.985, 4.235, 20.842], [9.07, 5.732, 20.415], [6.565, 0.623, 24.579], [9.853, 8.886, 14.718], [3.759, 0.626, 24.527], [1.32, 4.127, 24.585], [10.386, 7.626, 23.052], [9.256, 2.298, 20.294], [9.131, 9.335, 20.27], [10.385, 4.122, 23.059], [10.345, 0.299, 16.474], [8.975, 5.876, 22.568], [9.013, 7.627, 24.521], [3.728, 5.87, 22.568], [2.47, 9.377, 24.149], [3.726, 2.378, 22.573], [5.133, 4.119, 23.059], [7.271, 0.243, 16.389], [6.25, 5.869, 22.768], [8.733, 1.403, 16.755], [4.459, 9.212, 18.751], [2.354, 7.652, 20.442], [0.409, 8.115, 16.789], [8.285, 4.055, 14.21], [1.941, 1.413, 17.086], [5.997, 0.714, 18.532], [6.633, 6.217, 11.552], [4.044, 4.39, 16.628], [2.359, 9.512, 17.025], [6.08, 3.353, 15.196], [2.421, 5.665, 18.541], [4.168, 1.136, 13.946], [4.804, 9.55, 15.016], [6.07, 8.029, 17.114], [9.856, 7.526, 20.884], [10.407, 7.248, 12.611], [5.958, 3.185, 17.923], [7.118, 8.704, 14.745], [4.335, 1.75, 16.403], [9.134, 1.702, 14.645], [9.852, 5.843, 15.911]]}, "structure_after_r2SCAN": {"cell_angstrom": [10.5, 10.5, 30.0], "elements": "O O O O Si O Si O O O O O Si O O Si Si Si O Si Si O O O Si O Si O O Si O O O Si O O O O O Si Si O O Si O O O O O Si Si O O O O O O Si Si O Si O O O Si Si O O Si O O Si O Hf Hf O O O O O O O O O O O O Hf O O Hf Hf O O O Hf Hf O O Hf O Hf Hf O Hf Hf Hf Hf O O Hf O Hf O O O O O O O O O O Hf O O O O Hf Hf Hf Hf O O O O Hf O Hf O O Hf O O Ac Ac Ac Sr Ac O O O O Sr O O O Ac O Ac O O O", "tags": "0100111100100001010001101111000100100000111011001000101111110001101011012121122222111221122212221112111211211122221211112111212221121222222121111111111111111111111", "positions_angstrom": [[7.958, 3.794, 7.775], [6.378, 8.965, 10.195], [5.118, 6.359, 5.475], [9.864, 5.05, 6.224], [3.067, 9.276, 9.78], [0.682, 3.19, 9.894], [3.99, 4.693, 17.427], [7.1, 9.677, 12.654], [9.252, 0.925, 7.926], [0.346, 1.408, 5.794], [2.105, 3.989, 11.909], [6.62, 9.999, 7.789], [1.799, 3.466, 8.738], [5.679, 4.941, 7.564], [5.818, 0.955, 5.616], [10.42, 3.896, 17.014], [1.825, 1.175, 6.471], [3.774, 7.078, 11.956], [1.164, 7.209, 6.682], [4.845, 2.131, 6.167], [5.746, 4.946, 5.931], [6.341, 3.503, 9.858], [5.91, 0.993, 11.221], [1.703, 10.051, 6.477], [5.532, 2.307, 16.294], [3.63, 8.019, 10.609], [6.961, 10.197, 11.157], [4.509, 3.028, 11.65], [5.318, 7.782, 7.805], [0.31, 5.913, 7.256], [3.46, 8.271, 6.13], [4.077, 5.58, 11.234], [8.858, 8.914, 8.956], [5.643, 9.071, 8.738], [0.18, 9.678, 12.253], [2.117, 8.838, 8.555], [7.311, 4.863, 5.466], [4.976, 3.59, 5.415], [1.847, 2.175, 7.759], [2.095, 8.552, 6.957], [9.61, 7.557, 9.544], [8.076, 6.067, 13.515], [8.208, 0.424, 10.405], [9.296, 1.217, 6.297], [5.245, 4.937, 18.56], [3.204, 3.773, 9.483], [4.357, 10.012, 9.056], [9.771, 6.56, 8.281], [8.632, 6.872, 10.642], [6.4, 3.652, 8.248], [5.002, 7.804, 6.205], [8.697, 2.614, 5.721], [0.487, 7.709, 10.332], [8.28, 0.032, 5.748], [0.21, 0.197, 9.785], [7.05, 3.307, 12.269], [10.087, 4.068, 12.262], [9.222, 10.469, 9.217], [6.038, 2.62, 11.258], [2.472, 7.103, 12.862], [6.719, 10.214, 6.152], [3.318, 1.574, 5.893], [5.481, 2.404, 7.677], [0.814, 1.644, 11.972], [0.897, 0.18, 11.224], [8.514, 4.124, 6.279], [2.461, 10.314, 10.892], [6.064, 8.851, 5.527], [3.462, 4.099, 11.06], [5.2, 7.396, 12.63], [1.253, 4.799, 7.988], [0.705, 3.217, 11.519], [6.718, 1.3, 22.706], [6.531, 6.819, 19.042], [8.183, 1.297, 24.099], [2.14, 0.07, 14.329], [10.758, 3.096, 20.83], [1.465, 4.8, 22.71], [1.466, 8.304, 22.706], [1.468, 1.303, 22.716], [9.441, 8.313, 22.509], [4.229, 6.554, 24.465], [7.77, 5.21, 19.374], [5.426, 6.464, 20.825], [8.558, 0.511, 18.824], [7.036, 3.045, 24.528], [4.192, 8.314, 22.51], [0.234, -0.276, 14.205], [5.258, -0.314, 20.753], [4.228, 3.052, 24.476], [5.605, 6.548, 23.0], [8.188, 4.797, 24.098], [10.523, 4.446, 18.612], [1.791, 6.552, 24.518], [9.444, 1.301, 22.517], [5.599, -0.45, 22.998], [3.799, 1.125, 20.518], [9.132, 2.902, 16.932], [3.678, 5.95, 16.483], [10.85, -0.447, 23.001], [2.69, -0.505, 20.409], [6.704, 3.4, 19.26], [3.79, 8.375, 20.476], [7.041, 6.548, 24.524], [3.878, 4.964, 20.449], [4.483, 7.758, 16.696], [8.188, 8.301, 24.095], [1.647, 3.012, 19.131], [1.317, 3.057, 16.966], [7.688, 8.212, 19.745], [2.938, 4.8, 24.095], [6.715, 8.299, 22.71], [2.936, 1.301, 24.104], [9.475, 3.052, 24.472], [2.866, 3.164, 20.78], [1.784, -0.45, 24.528], [10.396, -0.492, 20.898], [8.301, 2.889, 20.278], [10.292, 7.981, 18.485], [3.317, 1.751, 18.723], [9.475, -0.451, 24.474], [0.556, 1.364, 18.827], [5.463, 3.104, 20.74], [9.49, 4.685, 20.35], [7.032, -0.45, 24.524], [10.092, 8.287, 14.502], [4.226, -0.447, 24.472], [1.787, 3.054, 24.53], [10.853, 6.553, 22.996], [9.674, 1.262, 20.232], [9.612, 8.278, 20.214], [10.852, 3.049, 23.004], [10.776, -0.412, 16.38], [9.442, 4.803, 22.512], [9.48, 6.554, 24.466], [4.195, 4.798, 22.512], [2.937, 8.304, 24.094], [4.193, 1.305, 22.518], [5.6, 3.046, 23.004], [7.821, -0.417, 16.314], [6.716, 4.796, 22.713], [9.239, 0.778, 16.792], [4.859, 8.156, 18.769], [2.827, 6.63, 20.513], [0.785, 7.447, 16.522], [8.567, 3.614, 14.243], [2.487, 0.682, 16.681], [6.472, -0.387, 18.297], [6.781, 5.853, 11.555], [4.284, 3.38, 16.582], [2.802, 8.727, 17.031], [6.57, 2.936, 15.284], [2.844, 4.643, 18.582], [4.423, -0.234, 13.483], [5.092, 8.687, 15.162], [6.506, 7.21, 17.092], [10.288, 6.474, 20.86], [10.593, 6.786, 12.446], [6.229, 2.129, 17.828], [7.42, 8.199, 14.645], [4.831, 0.915, 15.887], [9.574, 1.257, 14.742], [10.276, 5.103, 15.97]]}, "run_times": ["melt and quench of 2 cells with the learned potential PET-MAD, 64 runs (163 atoms): 2,123 to 6,211 s each on 4 vCPUs (AMD EPYC, Intel Xeon).", "r²SCAN relaxation, 128 runs (163 atoms): 343 to 2,501 s each on 16 vCPUs (AMD EPYC, Intel Xeon).", "HSE06 single point, 4 runs (163 atoms): 776 to 2,224 s each on 16 vCPUs (AMD EPYC, Intel Xeon)."]}